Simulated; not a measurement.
{"formula": "Ce2PI2", "space_group": "P-3m1", "property": "magnetic ground state among collinear orders", "method": {"name": "r²SCAN+rVV10", "program": "dft", "known_error": "On compounds of Ce, Yb and the actinides in our tests, it told rightly whether a magnet has a net moment or is an antiferromagnet in 29 of 41, and gave moments to 30 of 43 that have no magnetic order. Its competing phases and elements may have used any of our builds. Put on one zero, their energies agreed within 0.13 meV per atom in nine of ten, but about one magnetic run in fifty ended in another state."}, "notes": ["The moments are spins alone, and a site's is that within a sphere whose radius is about 0.4 of its atom's shortest bond.", "The values with spin–orbit coupling rest on a further run, with no atom moved and the spins started along c. All the others leave it out. A small change in Ce's spin doesn't show that the coupling matters little.", "The polarisation is averaged over about 0.1 eV.", "r²SCAN leaves the 4f electron of trivalent Ce at the Fermi level, which can make an insulator a metal. A partly filled 4f shell has several states in r²SCAN, and a calculation can end in one that is up to 0.1 eV per atom above the lowest.", "Without a U, r²SCAN+rVV10 can turn an insulating oxide or halide with moments into a metal.", "r²SCAN+rVV10 can give a metal moments that are too large, or that the real one lacks, and can choose the wrong order.", "The moment on Ce is the spin alone, without the orbital moment, which opposes the spin and is usually larger."], "caution": "Some of these results are doubtful; see the notes after them.", "structure": {"cell": {"a": 4.267, "c": 10.824}, "sites": [["Ce", "2d", "1/3", "2/3", 0.1464], ["P", "1a", 0, 0, 0], ["I", "2d", "1/3", "2/3", 0.6587]], "relaxed_in": "r²SCAN+rVV10", "starting_structure": "a calculated one, made by putting other elements into a structure from the Materials Project or the Crystallography Open Database and relaxing it with the learned potential PET-OMat"}, "values": {"magnetic_order": "ferromagnetic", "kind_of_order_is_decided_in_this_method": false, "net_moment_μB_per_formula_unit": 2.21, "magnetisation_T": 0.15, "site_moments_μB": {"Ce": 1.02}, "spin_polarisation_at_fermi_level_percent": 28, "with_spin_orbit": {"sizes_of_spin_moments_μB": {"Ce": 1.01}, "net_spin_moment_μB_per_formula_unit": 2.2}, "without_it_on_the_same_k_points": {"sizes_of_spin_moments_μB": {"Ce": 1.02}, "net_spin_moment_μB_per_formula_unit": 2.23}, "list_of_orders": null}, "ground_state": {"method": "r²SCAN+rVV10", "program": "dft", "energy_above_hull_meV_per_atom": 0}, "notes_on_the_results": {"notes": ["The magnetic order is undecided, since the lowest states are too close to rank with confidence. One of them has opposed spins and no net moment, and the values are for another.", "This is the lowest state found from nine collinear starts. With the two compared states relaxed and with the full k-points, the best other state lies 0.3 meV per Ce higher.", "The rougher runs and the final ones disagree by far more than their k-points explain, so they probably reached different fillings of the orbitals. So the differences from parallel spins in rougher runs aren't couplings of the spins, and the order is in doubt.", "Two rougher runs on one structure, from the same starting spins, ended 36 meV per atom apart, probably in different states of the electrons, so the differences between the crystal's magnetic orders are in doubt."]}}